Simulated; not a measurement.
{"material": "amorphous SiO₂/largely crystalline HfO₂ with an oxide layer of 75% Nb and 25% Zr", "family": "dipole layers between amorphous silica and largely crystalline hafnia", "design": {"dopant": "Nb", "codopant": "Zr", "share": 25}, "added_cations_1e14_per_cm2": {"Nb": 5.44, "Zr": 1.81}, "method": "Learned potentials made this structure. NEP89 quenched the two films, and PET-MAD relaxed them, and then, with every mass set to 25 u, melted the middle of the stack at 5000 K, held it at 3200 K for 4.5 ps, cooled it to 1400 K in 9 ps and then to 100 K, and relaxed it. r²SCAN at 500 eV (PAW, Γ point, dipole correction) then relaxed it for up to 12 steps, towards 0.12 eV/Å. Atoms tagged 0 stayed where the potentials put them, and those tagged 2 moved as one body. The undoped stacks' and crystalline oxides' values were calculated beforehand in the DFT code, with the same PAW files. A threshold shift is the vacuum step of a blank, which is the same stack with a layer of HfO₂, less this stack's.", "check_against_measurements": "This method missed its check: for six elements, differences between mean shifts were 0.32 V off, where 0.25 was allowed and predicting no change gives 0.44. That supports a large change's direction, and not its size. The other quantities are unchecked. No measured shift was compared for Nb. No measured shift was compared for Zr.", "limits": "There is no silicon channel, gate metal or fixed charge, and the layer was put at the interface by hand. The potentials have no explicit long-range electrostatics. PET-MAD's energies favour large dipoles more than r²SCAN's do, so it probably exaggerates differences between layers. The slab's free faces can set its gap. The melt's height is fixed by an assumed volume for each oxide, which the added thickness mostly repeats.", "note": "This is one small glass. Its step scatters from glass to glass by 0.6 to 1.2 V, depending on the layer, so only the mean of many is a prediction. A state's shares are as the DFT code divides it among the atoms, and another division would give other shares.", "zero_of_the_shifts": "The blank only adds HfO₂ to HfO₂, which should shift nothing, yet its vacuum step lies 0.26 ± 0.05 V from that of the stack with no layer, for an unknown cause. So the zero of these shifts is unsure by about that much, and those from the blank were mostly more negative than the measured ones. This layer's mean shift is negative from the blank and positive from the stack with no layer, so the calculation doesn't show which way it moves a threshold.", "threshold_shift_of_all_cells_V": {"mean": -0.156, "standard_error": 0.06, "cells": 126, "mean_from_the_stack_with_no_layer": 0.112}, "r2SCAN": {"vacuum_step_hafnia_less_silica_eV": -1.391, "slab_gap_eV": 3.284, "highest_filled_state_shares": {"Si": 0.0, "O": 0.95, "Hf": 0.03, "Nb": 0.02, "Zr": 0.0}, "lowest_empty_state_shares": {"Si": 0.0, "O": 0.28, "Hf": 0.03, "Nb": 0.67, "Zr": 0.02}, "threshold_shift_V": 0.143, "largest_force_left_eV_per_angstrom": 0.056, "dopants": {"Nb": {"effective_coordination_number": 4.84, "oxygen_bond_angstrom": 1.935, "share_of_its_oxygens_on_Si": 0.3, "share_of_its_oxygens_on_Hf": 0.57}, "Zr": {"effective_coordination_number": 5.38, "oxygen_bond_angstrom": 2.11, "share_of_its_oxygens_on_Si": 0.55, "share_of_its_oxygens_on_Hf": 0.27}}, "Si_O_Si_bridges": 42, "oxygens_on_one_Si": 12, "O_O_bonds": 0}, "structure_from_the_learned_potentials": {"cell_angstrom": [10.5, 10.5, 30.0], "elements": "Si O O O O O O Si O Si O O Si O Si Si O O O O O O O Si O Si Si Si O Si O O Si O Si O O O Si Si O O O O O O Si Si O O O O O O Si Si O O O O O Si Si O O O O Si O Si O Si Hf O O Hf O O Hf Hf Hf O O Hf O O Hf O O O O O O Hf Hf O O Hf O O O O O O O O Hf O O Hf O O Hf Hf O O Hf O O O O O O Hf O Hf O O O Hf O O O Hf Hf Hf Hf O O O O O Hf Hf Nb O O O Nb Zr O Nb O Nb Zr O O O O Nb O O O Nb O O O O O O O", "tags": "111010101010111010011001010101100011111010010110000111001101001101000001211112221112221121212212111211121112221221221211222121111212212121212222111111111111111111111111111", "positions_angstrom": [[8.638, 4.158, 12.038], [3.321, 1.874, 9.954], [9.749, 7.762, 14.664], [4.388, 4.452, 6.311], [3.118, 3.617, 13.937], [7.135, 4.186, 6.244], [1.039, 3.074, 15.51], [8.097, 5.47, 6.62], [0.467, 6.606, 12.905], [2.338, 1.19, 6.056], [6.462, 1.263, 10.049], [5.652, 2.505, 7.689], [5.809, 7.721, 9.841], [5.009, 8.279, 12.993], [9.415, 6.884, 13.23], [0.326, 8.301, 8.681], [8.488, 10.299, 11.067], [5.387, 7.601, 8.289], [7.51, 8.94, 7.222], [1.54, 1.789, 11.908], [4.171, 5.525, 19.003], [2.685, 3.723, 8.024], [7.8, 0.941, 7.813], [3.54, 4.276, 12.522], [9.202, 10.196, 5.667], [1.06, 3.177, 11.199], [0.176, 9.542, 5.998], [4.081, 7.288, 12.175], [9.549, 5.746, 5.919], [2.919, 1.094, 11.373], [8.606, 5.465, 13.054], [5.148, 8.707, 6.027], [6.307, 1.23, 8.46], [0.181, 9.492, 7.612], [1.791, 8.858, 11.107], [7.872, 2.879, 12.692], [9.546, 8.357, 9.671], [4.51, 7.184, 10.636], [7.346, 5.274, 9.36], [5.132, 10.328, 6.283], [7.878, 4.398, 10.609], [1.743, 5.409, 6.083], [5.978, 4.854, 8.525], [3.948, 5.82, 12.816], [0.517, 6.892, 7.89], [2.304, 4.224, 11.474], [6.024, 4.682, 15.934], [0.481, 6.482, 6.316], [0.49, 7.967, 5.531], [2.345, 2.781, 5.598], [3.814, 0.568, 5.738], [6.207, 9.184, 10.399], [1.612, 8.221, 9.652], [8.699, 7.901, 12.183], [2.765, 4.144, 6.453], [6.256, 7.944, 6.958], [10.18, 3.765, 11.751], [6.279, 3.969, 14.481], [8.501, 5.274, 8.195], [6.382, 0.463, 12.49], [6.557, 0.323, 5.62], [7.849, 10.387, 6.551], [6.884, 0.019, 11.029], [0.367, 9.286, 11.76], [1.267, 0.123, 5.426], [0.94, 2.803, 9.615], [5.297, 0.058, 7.909], [2.272, 2.344, 8.769], [1.971, 1.234, 7.639], [5.749, 4.013, 7.135], [7.004, 6.656, 6.34], [9.369, 8.959, 11.169], [9.854, 2.213, 24.139], [4.152, 2.172, 19.044], [6.97, 3.994, 20.696], [0.222, 5.672, 20.428], [4.439, 4.435, 16.206], [3.457, 3.962, 24.565], [2.014, 7.46, 23.044], [4.605, 5.71, 24.132], [8.242, 7.438, 19.176], [1.999, 5.98, 15.261], [2.013, 9.192, 18.993], [9.853, 5.712, 24.147], [5.854, 5.711, 22.547], [5.896, 0.46, 24.513], [0.176, 2.251, 20.478], [1.636, 3.924, 20.928], [8.705, 7.463, 24.574], [6.993, 7.488, 20.908], [8.708, 0.469, 24.574], [9.687, 0.402, 20.225], [8.706, 3.961, 24.569], [4.603, 9.208, 24.137], [2.982, 7.216, 19.155], [0.604, 9.206, 22.562], [6.975, 0.542, 20.888], [8.067, 4.128, 18.825], [7.109, 4.176, 17.02], [0.648, 3.964, 24.512], [1.704, 7.467, 20.908], [4.463, 3.922, 20.852], [9.388, 5.72, 18.779], [3.132, 9.209, 22.75], [8.079, 7.963, 16.999], [4.506, 7.579, 20.464], [2.977, 3.929, 19.362], [8.384, 2.214, 22.75], [0.648, 0.462, 24.512], [7.27, 7.462, 23.04], [1.655, 5.665, 19.054], [3.456, 7.46, 24.564], [9.855, 9.212, 24.149], [5.585, 5.717, 20.456], [8.383, 9.214, 22.763], [3.128, 5.711, 22.748], [0.51, 9.127, 20.386], [0.611, 2.211, 22.556], [8.307, 0.09, 17.233], [1.751, 0.337, 20.917], [0.602, 5.715, 22.56], [3.135, 2.209, 22.755], [5.897, 3.967, 24.512], [5.634, 2.253, 20.486], [3.457, 0.458, 24.568], [5.669, 9.292, 20.441], [6.902, 5.902, 18.939], [7.059, 2.14, 18.912], [4.879, 3.435, 12.104], [7.271, 0.464, 23.046], [4.413, 0.47, 20.859], [8.382, 5.714, 22.759], [5.896, 7.457, 24.508], [3.075, 9.3, 16.66], [7.268, 3.964, 23.04], [0.897, 1.982, 17.152], [4.603, 2.211, 24.144], [1.634, 2.053, 19.164], [5.857, 2.217, 22.562], [9.593, 3.912, 20.514], [0.647, 7.463, 24.522], [5.857, 9.207, 22.555], [2.019, 3.96, 23.039], [2.02, 0.46, 23.041], [2.572, 4.256, 15.637], [9.932, 8.837, 18.467], [2.89, 9.198, 14.622], [5.597, 1.385, 14.67], [6.524, 8.138, 15.891], [1.42, 7.64, 14.355], [2.713, 10.106, 10.808], [6.085, 2.522, 13.305], [1.071, 8.45, 16.309], [3.118, 0.493, 19.377], [4.894, 10.092, 13.866], [7.109, 8.92, 14.454], [3.464, 7.52, 17.298], [2.535, 0.667, 17.32], [2.536, 7.907, 12.22], [9.807, 9.147, 16.608], [2.324, 3.611, 17.446], [5.053, 9.388, 15.97], [9.662, 2.338, 18.403], [8.158, 0.595, 18.958], [7.235, 9.31, 19.132], [9.691, 7.508, 20.619], [4.437, 9.764, 18.7], [3.874, 0.882, 12.646], [6.155, 6.317, 15.639], [0.027, 0.314, 16.245], [7.07, 6.727, 10.019]]}, "structure_after_r2SCAN": {"cell_angstrom": [10.5, 10.5, 30.0], "elements": "Si O O O O O O Si O Si O O Si O Si Si O O O O O O O Si O Si Si Si O Si O O Si O Si O O O Si Si O O O O O O Si Si O O O O O O Si Si O O O O O Si Si O O O O Si O Si O Si Hf O O Hf O O Hf Hf Hf O O Hf O O Hf O O O O O O Hf Hf O O Hf O O O O O O O O Hf O O Hf O O Hf Hf O O Hf O O O O O O Hf O Hf O O O Hf O O O Hf Hf Hf Hf O O O O O Hf Hf Nb O O O Nb Zr O Nb O Nb Zr O O O O Nb O O O Nb O O O O O O O", "tags": "111010101010111010011001010101100011111010010110000111001101001101000001211112221112221121212212111211121112221221221211222121111212212121212222111111111111111111111111111", "positions_angstrom": [[8.48, 4.027, 12.011], [3.296, 1.802, 9.931], [9.498, 7.619, 14.625], [4.388, 4.452, 6.311], [2.949, 3.529, 13.801], [7.135, 4.186, 6.244], [0.761, 2.859, 15.232], [8.097, 5.47, 6.62], [0.287, 6.569, 12.837], [2.338, 1.19, 6.056], [6.435, 1.222, 10.055], [5.652, 2.505, 7.689], [5.776, 7.664, 9.847], [4.868, 8.209, 13.005], [9.23, 6.792, 13.167], [0.326, 8.301, 8.681], [8.45, 10.261, 11.042], [5.387, 7.601, 8.289], [7.51, 8.94, 7.222], [1.507, 1.767, 11.883], [3.606, 5.415, 18.829], [2.685, 3.723, 8.024], [7.8, 0.941, 7.813], [3.409, 4.258, 12.432], [9.202, 10.196, 5.667], [0.946, 3.132, 11.176], [0.176, 9.542, 5.998], [3.975, 7.214, 12.154], [9.549, 5.746, 5.919], [2.923, 1.14, 11.397], [8.446, 5.365, 12.989], [5.148, 8.707, 6.027], [6.307, 1.23, 8.46], [0.181, 9.492, 7.612], [1.758, 8.865, 11.145], [7.608, 2.801, 12.624], [9.551, 8.298, 9.673], [4.471, 7.124, 10.631], [7.34, 5.25, 9.35], [5.132, 10.328, 6.283], [7.829, 4.304, 10.548], [1.743, 5.409, 6.083], [5.978, 4.854, 8.525], [3.826, 5.771, 12.824], [0.517, 6.892, 7.89], [2.133, 4.245, 11.418], [5.627, 4.523, 15.787], [0.481, 6.482, 6.316], [0.49, 7.967, 5.531], [2.345, 2.781, 5.598], [3.814, 0.568, 5.738], [6.168, 9.129, 10.384], [1.636, 8.406, 9.616], [8.588, 7.864, 12.13], [2.765, 4.144, 6.453], [6.256, 7.944, 6.958], [10.028, 3.588, 11.767], [5.881, 3.835, 14.333], [8.501, 5.274, 8.195], [6.292, 0.317, 12.472], [6.557, 0.323, 5.62], [7.849, 10.387, 6.551], [6.843, -0.046, 11.014], [0.311, 9.258, 11.766], [1.267, 0.123, 5.426], [0.906, 2.756, 9.588], [5.297, 0.058, 7.909], [2.272, 2.344, 8.769], [1.971, 1.234, 7.639], [5.749, 4.013, 7.135], [7.004, 6.656, 6.34], [9.32, 8.914, 11.156], [9.204, 2.091, 23.964], [3.593, 2.065, 18.886], [6.38, 3.853, 20.54], [-0.345, 5.552, 20.254], [4.07, 4.224, 16.157], [2.806, 3.84, 24.39], [1.363, 7.338, 22.868], [3.954, 5.588, 23.956], [7.699, 7.287, 19.007], [1.72, 5.85, 15.151], [1.545, 9.113, 18.905], [9.202, 5.59, 23.972], [5.204, 5.589, 22.371], [5.246, 0.338, 24.338], [-0.404, 2.117, 20.274], [1.039, 3.792, 20.742], [8.054, 7.341, 24.399], [6.382, 7.371, 20.726], [8.057, 0.347, 24.398], [9.087, 0.258, 20.006], [8.055, 3.839, 24.394], [3.952, 9.085, 23.962], [2.411, 7.086, 18.961], [-0.047, 9.083, 22.387], [6.355, 0.406, 20.703], [7.557, 3.966, 18.686], [6.738, 4.032, 16.843], [-0.003, 3.842, 24.336], [1.104, 7.327, 20.722], [3.882, 3.812, 20.68], [8.849, 5.584, 18.632], [2.481, 9.087, 22.574], [7.71, 7.726, 16.874], [3.911, 7.477, 20.263], [2.418, 3.819, 19.199], [7.733, 2.091, 22.574], [-0.003, 0.34, 24.337], [6.619, 7.34, 22.865], [1.084, 5.543, 18.869], [2.805, 7.338, 24.389], [9.204, 9.089, 23.974], [5.013, 5.607, 20.27], [7.732, 9.092, 22.587], [2.478, 5.588, 22.573], [-0.056, 9.0, 20.208], [-0.04, 2.089, 22.381], [7.852, -0.111, 17.057], [1.099, 0.27, 20.751], [-0.048, 5.593, 22.385], [2.484, 2.087, 22.58], [5.246, 3.845, 24.337], [5.062, 2.138, 20.304], [2.806, 0.336, 24.393], [5.089, 9.169, 20.244], [6.361, 5.754, 18.779], [6.496, 2.001, 18.728], [4.736, 3.482, 11.915], [6.62, 0.341, 22.87], [3.782, 0.336, 20.705], [7.731, 5.591, 22.584], [5.245, 7.335, 24.333], [2.829, 9.283, 16.567], [6.617, 3.841, 22.865], [0.426, 1.869, 16.915], [3.952, 2.088, 23.969], [1.086, 1.924, 18.969], [5.206, 2.095, 22.386], [9.014, 3.781, 20.368], [-0.004, 7.34, 24.346], [5.207, 9.084, 22.38], [1.368, 3.838, 22.864], [1.369, 0.337, 22.866], [2.243, 4.099, 15.473], [9.532, 8.674, 18.28], [2.687, 9.192, 14.504], [5.476, 1.259, 14.634], [6.209, 7.951, 15.747], [1.229, 7.568, 14.3], [2.806, 10.058, 11.141], [5.794, 2.38, 13.158], [0.777, 8.468, 16.163], [2.519, 0.412, 19.245], [4.738, 10.042, 13.844], [6.958, 8.768, 14.406], [3.029, 7.461, 17.15], [2.029, 0.578, 17.142], [2.407, 7.76, 12.156], [9.436, 8.995, 16.411], [1.807, 3.519, 17.272], [4.823, 9.288, 15.881], [9.131, 2.246, 18.235], [7.587, 0.444, 18.742], [6.675, 9.162, 18.935], [9.102, 7.396, 20.46], [3.941, 9.742, 18.495], [3.969, 1.149, 12.632], [5.741, 6.151, 15.492], [-0.466, 0.202, 16.07], [7.047, 6.684, 10.036]]}, "run_times": ["melt and quench of 2 cells with the learned potential PET-MAD, 64 runs (171 atoms): 4,089 to 6,558 s each on 4 vCPUs (AMD EPYC).", "r²SCAN relaxation, 128 runs (171 atoms): 105 to 1,025 s each on 16 vCPUs (AMD EPYC, Intel Xeon).", "HSE06 single point, 4 runs (171 atoms): 503 to 756 s each on 16 vCPUs (AMD EPYC)."]}